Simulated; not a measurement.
{"series": "Monolayers with F on the site of an anion beside F on the site of an anion in the same plane of atoms", "what_changes": "the host", "about": "These values are gathered from the members' own records, and the series may have further members that aren't given here. A pair of members is compared in the methods that have both. The methods disagree on it if two put it in opposite orders, each by more than any stated margin, and it's otherwise too close to tell if one is within that margin. Signs are counted likewise. A percentage is null where the mean size is within the margin. Agreement between methods doesn't show that they're right.", "quantities": [{"quantity": "the neutral defect's formation energy, with every element from its own phase, in eV", "methods_and_checks": ["Plane-wave DFT, of single defects or pairs in free-standing monolayers, in cells of 72 to 252 sites at Γ, with no spin–orbit coupling. Each charge's lowest shape and spin was searched for, and charged cells are corrected to a lone defect. HSE06, r²SCAN+rVV10 and rev-vdW-DF2 are relaxed on their own lattices. The screened hybrid, whose exact exchange follows the sheet's screening, is a single point on HSE06's structure. X_Y is X on a site of Y, v a vacancy, ad an adatom and i an interstitial. The levels missed their lab check, by about 15% of the gap against 12 that were measured on substrates, and ordered those no better than chance. HSE06's type of doping was right in 24 of 26 cases. No formation energy was checked against a measurement."], "members": [{"member": "F_S–F_S in MoS₂", "HSE06": -0.89, "r²SCAN+rVV10": -1.48, "rev-vdW-DF2": -0.91}, {"member": "F_S–F_S in WS₂", "note": "At the charge 0, r²SCAN+rVV10 has another shape or spin than HSE06, and rev-vdW-DF2 starts from that.", "HSE06": 0.1, "r²SCAN+rVV10": -0.63, "rev-vdW-DF2": -0.44}, {"member": "F_Se–F_Se in WSe₂", "HSE06": -0.53, "r²SCAN+rVV10": -1.36, "rev-vdW-DF2": -1.35}, {"member": "F_Se–F_Se in MoSe₂", "HSE06": -1.26, "r²SCAN+rVV10": -1.93, "rev-vdW-DF2": -1.48}, {"member": "F_Te–F_Te in MoTe₂", "HSE06": -2.11, "r²SCAN+rVV10": -2.82, "rev-vdW-DF2": -2.32}], "agreement": {"margin": 0.1, "all methods": {"on_each_member's_sign": {"agree": 4, "disagree": 0, "too_close_to_tell": 1}, "on_each_pair's_order": {"agree": 9, "disagree": 1}}, "r²SCAN+rVV10 against HSE06": {"on_each_member's_sign": {"agree": 4, "disagree": 0, "too_close_to_tell": 1}, "on_each_pair's_order": {"agree": 10, "disagree": 0}, "mean_difference": -0.706, "mean_absolute_difference_as_percent_of_the_mean_size": 72.2, "mean_absolute_difference_in_changes_between_members_as_percent_of_their_mean_size": 10.5}, "rev-vdW-DF2 against HSE06": {"on_each_member's_sign": {"agree": 4, "disagree": 0, "too_close_to_tell": 1}, "on_each_pair's_order": {"agree": 9, "disagree": 1}, "mean_difference": -0.362, "mean_absolute_difference_as_percent_of_the_mean_size": 37.0, "mean_absolute_difference_in_changes_between_members_as_percent_of_their_mean_size": 37.5}}}, {"quantity": "the (+1/0) level, in eV above the middle of each method's own gap", "methods_and_checks": ["Plane-wave DFT, of single defects or pairs in free-standing monolayers, in cells of 72 to 252 sites at Γ, with no spin–orbit coupling. Each charge's lowest shape and spin was searched for, and charged cells are corrected to a lone defect. HSE06, r²SCAN+rVV10 and rev-vdW-DF2 are relaxed on their own lattices. The screened hybrid, whose exact exchange follows the sheet's screening, is a single point on HSE06's structure. X_Y is X on a site of Y, v a vacancy, ad an adatom and i an interstitial. The levels missed their lab check, by about 15% of the gap against 12 that were measured on substrates, and ordered those no better than chance. HSE06's type of doping was right in 24 of 26 cases. No formation energy was checked against a measurement."], "members": [{"member": "F_S–F_S in MoS₂", "note": "HSE06's gap is 2.22 eV.", "HSE06": -0.07, "screened hybrid": 0.0, "r²SCAN+rVV10": -0.02, "rev-vdW-DF2": 0.07}, {"member": "F_S–F_S in WS₂", "note": "HSE06's gap is 2.36 eV. At the charge 0, r²SCAN+rVV10 has another shape or spin than HSE06, and rev-vdW-DF2 starts from that.", "HSE06": -0.04, "screened hybrid": 0.0, "r²SCAN+rVV10": -0.06, "rev-vdW-DF2": -0.27}, {"member": "F_Se–F_Se in WSe₂", "note": "HSE06's gap is 2.08 eV.", "HSE06": -0.24, "screened hybrid": -0.18, "r²SCAN+rVV10": -0.24, "rev-vdW-DF2": -0.5}, {"member": "F_Se–F_Se in MoSe₂", "note": "HSE06's gap is 1.98 eV.", "HSE06": -0.19, "screened hybrid": -0.1, "r²SCAN+rVV10": -0.09, "rev-vdW-DF2": 0.01}, {"member": "F_Te–F_Te in MoTe₂", "note": "HSE06's gap is 1.57 eV.", "HSE06": -0.27, "screened hybrid": -0.13, "r²SCAN+rVV10": -0.13, "rev-vdW-DF2": 0.01}], "agreement": {"margin": 0.1, "all methods": {"on_each_member's_sign": {"agree": 1, "disagree": 0, "too_close_to_tell": 4}, "on_each_pair's_order": {"agree": 2, "disagree": 2, "too_close_to_tell": 6}}, "screened hybrid against HSE06": {"on_each_member's_sign": {"agree": 2, "disagree": 0, "too_close_to_tell": 3}, "on_each_pair's_order": {"agree": 4, "disagree": 0, "too_close_to_tell": 6}, "mean_difference": 0.08, "mean_absolute_difference_as_percent_of_the_mean_size": 49.4, "mean_absolute_difference_in_changes_between_members_as_percent_of_their_mean_size": 36.5}, "r²SCAN+rVV10 against HSE06": {"on_each_member's_sign": {"agree": 2, "disagree": 0, "too_close_to_tell": 3}, "on_each_pair's_order": {"agree": 3, "disagree": 0, "too_close_to_tell": 7}, "mean_difference": 0.054, "mean_absolute_difference_as_percent_of_the_mean_size": 38.3, "mean_absolute_difference_in_changes_between_members_as_percent_of_their_mean_size": 66.7}, "rev-vdW-DF2 against HSE06": {"on_each_member's_sign": {"agree": 1, "disagree": 0, "too_close_to_tell": 4}, "on_each_pair's_order": {"agree": 2, "disagree": 2, "too_close_to_tell": 6}, "mean_difference": 0.026, "mean_absolute_difference_as_percent_of_the_mean_size": 137.0, "mean_absolute_difference_in_changes_between_members_as_percent_of_their_mean_size": 239.7}}}, {"quantity": "the (0/-1) level, in eV above the middle of each method's own gap", "methods_and_checks": ["Plane-wave DFT, of single defects or pairs in free-standing monolayers, in cells of 72 to 252 sites at Γ, with no spin–orbit coupling. Each charge's lowest shape and spin was searched for, and charged cells are corrected to a lone defect. HSE06, r²SCAN+rVV10 and rev-vdW-DF2 are relaxed on their own lattices. The screened hybrid, whose exact exchange follows the sheet's screening, is a single point on HSE06's structure. X_Y is X on a site of Y, v a vacancy, ad an adatom and i an interstitial. The levels missed their lab check, by about 15% of the gap against 12 that were measured on substrates, and ordered those no better than chance. HSE06's type of doping was right in 24 of 26 cases. No formation energy was checked against a measurement."], "members": [{"member": "F_S–F_S in MoS₂", "note": "HSE06's gap is 2.22 eV.", "HSE06": 1.02, "screened hybrid": 1.08, "r²SCAN+rVV10": 1.04, "rev-vdW-DF2": 1.04}, {"member": "F_S–F_S in WS₂", "note": "HSE06's gap is 2.36 eV. At the charge 0, r²SCAN+rVV10 has another shape or spin than HSE06, and rev-vdW-DF2 starts from that.", "HSE06": 0.72, "screened hybrid": 0.73, "r²SCAN+rVV10": 0.73, "rev-vdW-DF2": 0.68}, {"member": "F_Se–F_Se in WSe₂", "note": "HSE06's gap is 2.08 eV.", "HSE06": 0.53, "screened hybrid": 0.55, "r²SCAN+rVV10": 0.55, "rev-vdW-DF2": 0.57}, {"member": "F_Se–F_Se in MoSe₂", "note": "HSE06's gap is 1.98 eV.", "HSE06": 0.81, "screened hybrid": 0.89, "r²SCAN+rVV10": 0.88, "rev-vdW-DF2": 0.9}, {"member": "F_Te–F_Te in MoTe₂", "note": "HSE06's gap is 1.57 eV.", "HSE06": 0.49, "screened hybrid": 0.65, "r²SCAN+rVV10": 0.67, "rev-vdW-DF2": 0.78}], "agreement": {"margin": 0.1, "all methods": {"on_each_member's_sign": {"agree": 5, "disagree": 0}, "on_each_pair's_order": {"agree": 7, "disagree": 0, "too_close_to_tell": 3}}, "screened hybrid against HSE06": {"on_each_member's_sign": {"agree": 5, "disagree": 0}, "on_each_pair's_order": {"agree": 7, "disagree": 0, "too_close_to_tell": 3}, "mean_difference": 0.066, "mean_absolute_difference_as_percent_of_the_mean_size": 9.2, "mean_absolute_difference_in_changes_between_members_as_percent_of_their_mean_size": 26.9}, "r²SCAN+rVV10 against HSE06": {"on_each_member's_sign": {"agree": 5, "disagree": 0}, "on_each_pair's_order": {"agree": 7, "disagree": 0, "too_close_to_tell": 3}, "mean_difference": 0.06, "mean_absolute_difference_as_percent_of_the_mean_size": 8.4, "mean_absolute_difference_in_changes_between_members_as_percent_of_their_mean_size": 29.1}, "rev-vdW-DF2 against HSE06": {"on_each_member's_sign": {"agree": 5, "disagree": 0}, "on_each_pair's_order": {"agree": 7, "disagree": 0, "too_close_to_tell": 3}, "mean_difference": 0.08, "mean_absolute_difference_as_percent_of_the_mean_size": 13.4, "mean_absolute_difference_in_changes_between_members_as_percent_of_their_mean_size": 54.5}}}]}